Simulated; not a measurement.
{"film": "amorphous InGaZnO₄ of low density (5.24 g/cm³)", "defect": "one added H", "method": "Plane-wave PAW DFT in VASP 6.6.1, with the potentials In_d, Ga_d_GW, Zn, O and H, at 450 eV, in a periodic amorphous cell of about 72 metal atoms, made self-consistent at the one k-point (¼, ¼, ¼). Each run begins with a rough one in PBEsol, which in a charged cell gives a BRMIX warning, as it starts from neutral atoms. Every run is a single point at a structure that r²SCAN relaxed in our DFT code, in a cell that a learned potential had quenched. A defect's structure is a minimum from a search about one site. It needn't be the lowest there, nor its charge the stable one. The cell has one defect for about 100 O, and a uniform background cancels any charge. Its O are matched to the perfect film's by the least movement, which also names any vacant site, and a distance from the defect is from the nearest of that site and its H. r²SCAN and LAK are meta-GGAs, and HSE06 is a screened hybrid. A quadrupole coupling, as NMR sees it, is C_Q = eQV_zz/h, where V_zz is the largest principal value in size of the electric field gradient at the nucleus, with the atoms at rest and no spin. η is that tensor's asymmetry, from 0 to 1, and near 1 the sign of C_Q means little. Q is 2.85783 for ²H, −25.58 for ¹⁷O, 772 for ¹¹⁵In, 107 for ⁷¹Ga and 122 for ⁶⁷Zn, in mb (Pyykkö, Mol. Phys. 116, 1328, 2018), the last good to 8%. The cores are frozen, so their polarisation is left out. The atoms described are any H, any hydroxyl's O, the nearest metal to any H on metal and, where electrons are trapped, the nearby metal or pair of metals whose spheres gain most s electrons in r²SCAN. Beside an H, those must also match the metals that hold the electrons in our DFT code. If that leaves no O or no metal, the most changed one is added, which is that within 4 Å whose 1s level the defect moves most, up or down. In, Ga and Zn count as bonded to O within 2.65, 2.35 and 2.5 Å, and to H within 2.45, 2.2 and 2.25, and H to O within 1.3.", "film's_making": "The film is modelled by 8 cubic, periodic and stoichiometric cells of 168 atoms, with no surface and no hydrogen of their own. A learned potential cooled each from a melt, at 10 K/ps from 1,900 to 700 K, in a swollen box that it then released, which left it less dense, with wider voids. r²SCAN relaxed the cells to zero pressure, though a cube keeps a shear stress of about 1 GPa, and aged them: it put a vacancy (neutral, and +2) or a proton at each O, or a hydride beside each metal atom, relaxed, undid that and relaxed again, and kept any form that was over 0.04 eV lower with no O–O or metal–metal bond. A wider search can still find lower ones. A sputtered or ALD film isn't made so, and its structure may differ.", "known_errors": "Against PySCF's r²SCAN with all electrons in 11 small molecules, the gradients at In, Ga and Zn were on average 10 to 12% too small with the usual potentials, and 2 to 4% with semicore ones, which free the next s and p shells. With either they were about 4% too small at O, and 3% too large at H. In four cells of amorphous InGaZnO₄, semicore potentials raised In's by 10%, Ga's by 9% and Zn's by 4%. No value here is corrected for that. In five defects' cells with the usual potentials, a cutoff of 600 eV or four k-points moved an element's in r²SCAN by under 1% on average. No larger cell was tried, and no second code has repeated a film.", "lab_check": "Against seven measured couplings of Zn, Ga and O in crystalline oxides and hydroxides, r²SCAN's median miss was 20%, which misses our bar of 15%, LAK's 20% and HSE06's 18%. r²SCAN's were 20 to 26% too small at three Ga, 43% at the one Zn, and up to 17% too large at three O. With semicore potentials, which we tried afterwards, its median miss was 18%. We found none at In or H, or in a film.", "series": "Quadrupole couplings: added H atoms in amorphous InGaZnO₄ of low density (5.24 g/cm³)", "cell": {"name": "cell 1, site 125, from a search of the whole cell", "atoms_with_no_defect": "In24 Ga24 Zn24 O96", "side_Å": 13.43, "film's_density_g/cm³": 5.24}, "charge": "−1", "hydrogen_is": "a hydroxyl", "atoms_within_4_Å_of_the_defect_or_described_below,_by_their_numbers_in_this_cell,_xyz_in_Å": "H 168: 0.00 0.00 0.00; O 111: -0.26 -0.69 -0.63; Zn 56: -2.12 -1.30 -0.10; O 160: -0.93 2.31 -0.26; Zn 68: 0.67 -0.18 -2.46; O 166: 2.04 -1.17 1.14; In 5: 1.32 -2.43 -0.33; Ga 44: -2.02 1.46 -1.52; O 112: 1.01 1.70 -2.32; Zn 53: 0.90 2.85 -0.83; O 125: -3.07 0.35 -0.52; In 4: 2.98 0.60 1.28; O 122: 2.48 2.27 0.17; O 141: 2.11 -1.49 -2.17; O 114: -1.71 0.22 -2.96; Ga 27: -1.38 3.13 1.31; O 103: 0.05 2.92 2.49; O 157: -2.82 -2.30 1.33; In 2: -0.80 -4.14 -1.11", "about_this_form": ["This form is a minimum in r²SCAN, but not in HSE06. Relaxing it in HSE06 in our DFT code led to another structure, with a move of 1.2 Å and a formation energy about 0.2 eV lower. All values here, HSE06's included, are at r²SCAN's structure.", "Unlike most, this form came from a search of the whole cell, and its H lies within 3.5 Å of the site.", "Its H is bonded as at charge +1, and metals nearby trap the two further electrons. Except in Ga-rich films with no In, such forms nearly always lie over their site's form at +1 in HSE06, even with the Fermi level at the conduction edge."], "nuclei": [{"nucleus": "²H of atom 168", "is": "a hydroxyl's H", "neighbours_(and_how_many_O_each_metal_has)": "nearest O at 0.968 and 2.50 Å; its O has Zn at 2.03 Å (4 O), Zn at 2.12 Å (5 O), In at 2.37 Å (5 O)", "C_Q_MHz": {"r²SCAN": 0.299, "LAK": 0.299, "HSE06": 0.301}, "η": {"r²SCAN": 0.05, "LAK": 0.05, "HSE06": 0.05}}, {"nucleus": "¹⁷O of atom 111", "is": "a hydroxyl's O", "neighbours_(and_how_many_O_each_metal_has)": "Zn at 2.03 Å (4 O), Zn at 2.12 Å (5 O), In at 2.37 Å (5 O); H at 0.968 Å", "from_the_defect_Å": 0.97, "in_the_perfect_film": "Zn at 1.96 Å (4 O), In at 2.05 Å (5 O), In at 2.12 Å (5 O)", "moved_from_there_Å": 1.85, "in_the_perfect_film_in_r²SCAN": {"C_Q_MHz": 4.85, "η": 0.5}, "C_Q_MHz": {"r²SCAN": -6.33, "LAK": -6.63, "HSE06": -6.34}, "η": {"r²SCAN": 0.68, "LAK": 0.65, "HSE06": 0.68}}, {"nucleus": "¹¹⁵In of atom 2", "is": "a metal with a share of the trapped electrons", "neighbours": "O at 2.10, 2.20, 2.25 and 2.63 Å; nearest metal In at 2.83 Å", "from_the_defect_Å": 4.36, "in_the_perfect_film": "O at 2.10, 2.12, 2.12, 2.22 and 2.25 Å; nearest metal Zn at 3.04 Å", "moved_from_there_Å": 0.81, "s_electrons_gained_in_r²SCAN": 0.2, "in_the_perfect_film_in_r²SCAN": {"C_Q_MHz": 227, "η": 0.51}, "C_Q_MHz": {"r²SCAN": -366, "LAK": -373, "HSE06": -386}, "η": {"r²SCAN": 0.75, "LAK": 0.72, "HSE06": 0.73}}, {"nucleus": "¹¹⁵In of atom 5", "is": "a metal with a share of the trapped electrons", "neighbours": "O at 2.07, 2.18, 2.20, 2.37 and 2.37 Å; nearest metal In at 2.83 Å", "from_the_defect_Å": 2.79, "in_the_perfect_film": "O at 2.05, 2.05, 2.11, 2.20 and 2.22 Å; nearest metal Zn at 3.06 Å", "moved_from_there_Å": 0.34, "s_electrons_gained_in_r²SCAN": 0.05, "in_the_perfect_film_in_r²SCAN": {"C_Q_MHz": -170, "η": 0.53}, "C_Q_MHz": {"r²SCAN": -200, "LAK": -212, "HSE06": -211}, "η": {"r²SCAN": 0.34, "LAK": 0.34, "HSE06": 0.33}}], "other_atoms_within_4_Å": {"columns": "the atom (and its neighbours), its distance from the defect in Å, C_Q in MHz in the perfect film in r²SCAN, the same here in r²SCAN, LAK and HSE06, and η here in r²SCAN", "rows": ["Zn 56 (4 O) 2.49 23.0 -23.3 -23.5 -24.1 0.71", "O 160 (Ga2Zn) 2.50 4.80 5.23 4.81 5.42 0.85", "Zn 68 (5 O, was 4 O) 2.56 -25.7 17.9 18.4 18.2 0.88", "O 166 (In2Zn) 2.62 4.97 4.72 4.15 4.99 0.56", "Ga 44 (4 O) 2.92 18.8 25.0 25.0 25.7 0.33", "O 112 (InZn2, was InGaZn2) 3.05 2.59 4.60 4.17 4.86 0.56", "Zn 53 (4 O) 3.10 20.5 12.3 12.5 12.6 0.56", "O 125 (GaZn2) 3.13 5.86 4.59 4.36 4.67 0.43", "In 4 (4 O, was 5 O) 3.30 263 210 205 220 0.76", "O 122 (InGaZn, was InGaZn2) 3.37 1.75 4.43 4.04 4.65 0.40", "O 141 (InGaZn) 3.37 -5.33 -5.29 -4.94 -5.47 0.65", "O 114 (InGaZn2) 3.43 1.97 3.73 3.58 3.88 0.49", "Ga 27 (4 O) 3.66 22.2 21.4 21.6 22.4 0.70", "O 103 (InGa2) 3.84 4.62 4.54 4.24 4.74 0.92", "O 157 (InGaZn) 3.87 4.73 3.98 3.54 4.22 0.25"]}, "run_times": ["r²SCAN ground state, with core levels and field gradients, in VASP, 2 runs (168 to 169 atoms): 994 to 1,159 s each on 16 vCPUs (AMD EPYC, Intel Xeon).", "LAK ground state, with core levels and field gradients, in VASP (169 atoms): 754 s on 16 vCPUs (AMD EPYC).", "HSE06 ground state, with core levels and field gradients, in VASP (169 atoms): 3,635 s on 16 vCPUs (AMD EPYC)."]}